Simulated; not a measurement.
{"formula": "Ba2SiO4", "space_group": "Pnma", "property": "surface energy and band edges", "of": {"face": "(0 0 1)", "termination": "Ba, with 2 O at 0.46 Å beneath it as cut"}, "method": {"name": "r²SCAN on a slab, with HSE06 for the band edges that are marked so", "program": "dft", "known_error": "In our tests on ten faces, ionisation energies were on average 0.4 eV off in HSE06 and 0.8 in r²SCAN, and up to 1.1 and 1.7 too low (MgO), and seven faces' affinities 0.3 and 0.4 eV off on average, and up to 0.9 and 1.2; the surface energy is untested."}, "notes": ["The band edges are the crystal's own, and leave out the face's states in the gap.", "The cut breaks 22.9 Ba–O (2.70 to 3.23 Å) bonds per nm², for the two new faces together.", "The slab is bare and stoichiometric. A learned potential (PET-OMat) chose its cut and starting positions, from which r²SCAN relaxed it, with its middle held. A reconstruction may have been missed.", "The remaining notes are on the crystal's structure and ground state.", "The gap in r²SCAN is typically 20 to 30% too narrow, by our tests."], "structure": {"cell": {"a": 7.521, "b": 5.802, "c": 10.257}, "sites": [["Ba", "4c", 0.0086, 0.25, 0.1943], ["Ba", "4c", 0.3389, 0.25, 0.9155], ["Si", "4c", 0.272, 0.25, 0.5794], ["O", "4c", 0.194, 0.25, 0.4291], ["O", "4c", 0.4886, 0.25, 0.584], ["O", "8d", 0.1929, 0.0189, 0.6499]], "relaxed_in": "r²SCAN", "starting_structure": "a calculated one from the Materials Project", "slab": {"atoms": 56, "thickness_A": 20.5, "surface_cell": {"a": 5.8, "b": 7.52, "gamma": 90.0}}}, "values": {"surface_energy_J_per_m2": 0.66, "ionisation_energy_eV": 4.32, "electron_affinity_eV": -1.08, "ionisation_energy_hse06_eV": 5.03, "electron_affinity_hse06_eV": -1.39, "filled_surface_states_above_valence_top_eV": 0.26, "tensile_surface_stress_averaged_over_directions_N_per_m": 0.7, "outer_atoms_move_out_from_slab_middle_A": {"Ba": -0.12}}, "ground_state": {"method": "r²SCAN", "program": "dft", "energy_above_hull_meV_per_atom": 0, "magnetic_order": "none"}, "notes_on_the_results": {"notes": ["The slab's lowest empty level lies 1.5 eV below the crystal's conduction band. It isn't counted as a state of the face, since it is bound by under 0.7 eV, if at all, and so probably spreads into the vacuum."]}, "run_times": {"this_property": ["The learned potential PET-OMat, first guess at the structure, which DFT may not use (28 atoms): 12 s on 4 vCPUs (Intel Xeon).", "The learned potential PET-OMat, screening and relaxations of candidate slabs, 3 runs (at most 128 atoms): from 2.0 min (1 face) to 8.9 min (13 faces) on 16 vCPUs (Intel Xeon), summing to 14 min.", "r²SCAN relaxation in a fixed cell, 6 runs (cell with vacuum): from 86 s (28 atoms, 9 k-points, 6 steps) to 7.3 min (84 atoms, 6 k-points, 7 steps) on 16 vCPUs (AMD EPYC), summing to 22 min.", "r²SCAN single point, 6 runs: from 20 s (28 atoms, 36 k-points) to 46 s (28 atoms, 12 k-points, cell with vacuum) on 4 vCPUs (AMD EPYC), summing to 3.1 min.", "r²SCAN single point, 6 runs (cell with vacuum): from 32 s (56 atoms, 6 k-points) to 99 s (84 atoms, 8 k-points) on 16 vCPUs (AMD EPYC), summing to 5.8 min.", "r²SCAN single point with band energies, 3 runs (cell with vacuum): from 1.9 min (56 atoms, 12 k-points, bands at 22 k-points) to 6.2 min (84 atoms, 8 k-points, bands at 18 k-points) on 16 vCPUs (AMD EPYC), summing to 11 min.", "r²SCAN single point with band energies (28 atoms, 18 k-points, bands at 1 k-point): 20 s on 4 vCPUs (AMD EPYC).", "HSE06 single point with band energies (28 atoms, 18 k-points, bands at 1 k-point): 2.0 min on 16 vCPUs (Intel Xeon).", "HSE06 single point, 3 runs (cell with vacuum): from 3.3 min (28 atoms, 6 k-points) to 16 min (56 atoms, 6 k-points) on 16 vCPUs (AMD EPYC), summing to 29 min.", "Together these used 23 vCPU-hours.", "These runs were for 3 cuts of its faces together."]}}